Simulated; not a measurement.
{"formula": "YV0.75P0.25O4", "space_group": "I4_1/amd", "property": "random alloy", "of": {"alloy": "YV1-xPxO4", "x": 0.25}, "method": {"name": "r²SCAN on a special quasirandom cell of 96 atoms, at 0 K and without the entropy of mixing; the gap is HSE06's without spin–orbit coupling, self-consistent on one k-point, plus what a dense mesh adds in the end members, and with degenerate band edges averaged", "program": "The DFT code, and icet 4.0 for the arrangement"}, "notes": ["A point with no name holds a band edge of an end member, and in the alloy may lie on a valley's slope.", "In our tests two codes' mixing energies differed by up to 1.3 meV per atom, which here would be 0.04 eV in the interaction parameter.", "The cell holds only 4 P atoms, so it is a rough stand-in for a random alloy, above all for the bowing.", "The distances are means over each shared site's 4 nearest atoms.", "Coordinates of k are in the reciprocal axes of the conventional cell."], "caution": "Some of these results are doubtful; see the notes after them.", "structure": {"origin_choice": 2, "cell": {"a": 7.073, "c": 6.222}, "sites": [["Y", "4a", 0, 0.75, 0.125], [{"V": 0.75, "P": 0.25}, "4b", 0, 0.25, 0.375], ["O", "16h", 0, 0.0683, 0.2048]], "relaxed_in": "r²SCAN", "starting_structure": "one between the relaxed YVO4 and YPO4, both begun in the structure of YVO4, which is a measured one from the Crystallography Open Database"}, "values": {"band_gap_eV": 4.6, "band_gap_with_spin_orbit_eV": 4.6, "gap_type": null, "valence_top_at": "Γ", "conduction_bottom_at": "Γ", "gaps_to_the_conduction_edge_at_other_points_eV": {"near k = (0, 0, 0.19)": 4.72, "near k = (0.19, 0.19, 0)": 4.72, "near k = (0.36, 0.36, 0)": 5.06}, "bowing_at_this_x_eV": 4.13, "end_members_gaps_in_this_structure_eV": {"YVO4": 4.49, "YPO4": 7.83}, "mixing_energy_meV_per_atom": 3.0, "interaction_parameter_eV_per_shared_site": 0.096, "formation_energy_eV_per_atom": -3.293, "density_g_per_cm3": 4.24, "volume_Å3_per_atom": 12.97, "volume_above_vegards_law_percent": 0.1, "mean_nearest_neighbour_distances_Å": {"V–O": 1.7, "P–O": 1.55}}, "ground_state": {"method": "r²SCAN", "program": "dft", "energy_above_hull_meV_per_atom": 3}, "notes_on_the_results": {"notes": ["The direct and indirect gaps are too close to tell which is the smaller.", "The bowing is of the gap at Γ, which is 4.49 eV in YVO4 and 8.03 in YPO4.", "The structure is the supercell's average, in YVO4's symmetry, and the atoms lie up to 0.14 Å from its sites. A learned potential took the relaxation's first steps, and DFT finished it.", "The formation energy is relative to hcp Y (ferromagnetic in r²SCAN, unlike the real metal; the moments lower that metal by about 40 meV per Y atom), black P (measured enthalpies usually start from red P or else from white P, which lies higher), bcc V and O₂ molecules."], "on_the_method": {"known_error": "In our tests on 35 oxides of early transition metals to which it gave over 4 eV, HSE06's gap was always wider than the measured one, mostly an edge of absorption, by 1.0 eV on average."}}, "run_times": {"this_property": ["r²SCAN single point, 3 runs (12 atoms): from 4 s (4×4×4 k-mesh, spin-polarised) to 7 s (4×4×4 k-mesh) on 4 vCPUs, summing to 17 s.", "r²SCAN relaxation (12 atoms, 4×4×4 k-mesh, 6 steps): 7 s on 4 vCPUs (Intel Xeon 6975P-C).", "r²SCAN single point with band energies, 3 runs (12 atoms, 4×4×4 k-mesh): from 3 s (bands at 9 k-points) to 11 s (bands at 10 k-points) on 4 vCPUs, summing to 21 s.", "The learned potential PET-MAD, first guess at the structure, which DFT may not use (12 atoms): 12 s on 4 vCPUs (AMD EPYC).", "r²SCAN single point, 3 runs (12 atoms): from 4 s (4×4×4 k-mesh) to 10 s (256 k-points) on 4 vCPUs (Intel Xeon), summing to 23 s.", "r²SCAN relaxation (12 atoms, 4×4×4 k-mesh, 5 steps): 11 s on 4 vCPUs (Intel Xeon).", "r²SCAN relaxation (96 atoms, 2×2×2 k-mesh, 4 steps): 51 s on 16 vCPUs (Intel Xeon).", "r²SCAN single point with band energies, 5 runs (12 atoms): from 3 s (2×2×2 k-mesh, bands at 4 k-points) to 12 s (4×4×4 k-mesh, bands at 61 k-points) on 4 vCPUs (Intel Xeon), summing to 37 s.", "r²SCAN single point with band energies (96 atoms, 1 k-point, bands at 9 k-points): 64 s on 16 vCPUs (Intel Xeon).", "The learned potential PET-MAD, relaxations of the shaken end members, with the choice of their supercell (96 atoms): 61 s on 4 vCPUs (AMD EPYC).", "HSE06 single point with band energies, 4 runs (12 atoms, bands at 4 k-points): from 9 s (32 k-points) to 19 s (2×2×2 k-mesh) on 16 vCPUs (Intel Xeon), summing to 59 s.", "icet and the learned potential PET-MAD, search for a special quasirandom structure, and its relaxation to start DFT from (96 atoms): 43 s on 4 vCPUs (AMD EPYC).", "r²SCAN+SOC single point with band energies, 2 runs (12 atoms, 2×2×2 k-mesh, bands at 4 k-points): 6 to 10 s each on 4 vCPUs (Intel Xeon).", "HSE06 single point with unfolded bands (96 atoms, 1 k-point, bands at 4 k-points): 24 min on 16 vCPUs (Intel Xeon).", "Together these used 7.5 vCPU-hours.", "Its runs, timed or not, include those on its pure end members."]}}